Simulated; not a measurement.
{"formula": "SrIrSb2", "space_group": "Immm", "property": "orbital make-up of the electronic states", "method": {"name": "r²SCAN+rVV10, with Löwdin's projections of the states", "program": "our DFT code", "known_error": "In our tests on 61 crystals, our DFT code and VASP agreed within 0.05 eV on a centre and 1 point on a share nine times in ten, but another choice of orbitals often changes a share by 10 to 60% of itself, and typically moves a centre by 0.1 eV, or by 0.3 for an early metal's d and 0.7 for a metal's p."}, "notes": ["Our DFT code projects the states on free atoms' orbitals, made orthogonal by Löwdin's method, and our own script averages over energy, so counts and shares are approximate.", "A shell's centre is the mean energy of the middle 80% of its filled states, over all its element's atoms, and its marks are the means around their 10% and 90% points. Its count includes its share of the bonds, so a formally empty shell has one too.", "Energies are from the Fermi level, and states are counted down to −12 eV, or −17 for Sb 5s and Sb 5p. A shell may have gaps between its marks, so its centre is a mean and needn't be a level. Weight in a distant band can pull a mark far out, and the centre too.", "Densities of states are of both spins, and are converged to about 5%, except beside narrow peaks and in dips. Those at the Fermi level are averaged over about 0.1 eV, so beside a steep edge they take in its tail.", "The rest of the states lies in shells that aren't named, such as most elements' outer s, or in no orbital, as between the atoms. Most metals' empty p shells aren't projected on, so their neighbours' counts and shares take in part of that weight.", "The empty d shell of Sr is projected on for the shares, and not for the counts.", "The d shell of Sr is wide enough to take in part of the neighbours' states, so its weight at the Fermi level can be too high.", "These states are calculated without spin–orbit coupling, which would split Ir 5d and Sb 5p."], "values": {"filled_shells": {"Ir 5d": {"electrons_per_atom": 8.3, "centre_eV": -2.87, "lower_mark_eV": -4.9, "upper_mark_eV": -1.2}, "Sb 5s": {"electrons_per_atom": 1.7, "centre_eV": -9.9, "lower_mark_eV": -11.6, "upper_mark_eV": -5.0}, "Sb 5p": {"electrons_per_atom": 3.6, "centre_eV": -3.52, "lower_mark_eV": -6.4, "upper_mark_eV": -0.9}}, "states_at_the_fermi_level_per_eV_per_atom": 0.35, "mean_states_per_eV_per_atom_in_ranges_from_the_fermi_level": {"−1.5 to 0 eV": 0.52, "−0.3 to 0 eV": 0.36, "0 to 0.3 eV": 0.3, "0 to 1.5 eV": 0.33}, "shares_at_the_fermi_level_percent": {"Sb 5p": 44, "Ir 5d": 29, "Sr 4d": 16, "Sb 5s": 4, "the rest": 8}, "states_at_the_fermi_level_per_eV_per_atom_of_its_element": {"Sr 4d": 0.22, "Ir 5d": 0.4, "Sb 5s": 0.029, "Sb 5p": 0.3}}, "structure": {"cell": {"a": 4.742, "b": 9.405, "c": 17.706}, "sites": [["Sr", "4g", 0, 0.2455, 0], ["Sr", "4i", 0, 0, 0.2037], ["Ir", "8l", 0, 0.2464, 0.3463], ["Sb", "4i", 0, 0, 0.4196], ["Sb", "4j", 0.5, 0, 0.0811], ["Sb", "8l", 0, 0.3382, 0.2018]], "relaxed_in": "r²SCAN+rVV10", "starting_structure": "a calculated one from the Alexandria database"}, "ground_state": {"method": "r²SCAN+rVV10", "program": "our DFT code", "energy_above_hull_meV_per_atom": 53, "magnetic_order": "none"}, "notes_on_the_results": {"notes": ["Within 1.5 eV of the Fermi level the density of states, per eV and atom and averaged over about 0.1 eV, is highest (0.74) at −1.30 eV. Within 1.5 eV of the Fermi level it is lowest (0.20) at +0.70 eV."]}, "run_times": {"this_property": ["Our DFT code, r²SCAN+rVV10 single point with density of states, 2 runs (16 atoms, 8×8×8 k-mesh, 14×14×14 k-mesh for the density of states): 4.5 to 4.7 min each on 16 vCPUs (Intel Xeon).", "Of these, the runs added for the analysis of the shells (methods run: r²SCAN+rVV10) used 73 vCPU-minutes.", "Of these, the runs added for the analysis of the Fermi level (methods run: r²SCAN+rVV10) used 75 vCPU-minutes.", "A calculation may also rest on runs that weren't added for it."]}}